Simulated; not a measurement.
{"formula": "Mg3AgAu5", "space_group": "P6_3/mcm", "property": "optical response and colour of a metal", "method": {"name": "r²SCAN", "program": "dft", "known_error": "In our tests on 21 metals, its reflectance near 633 nm missed the measured one by 4 percentage points in the median, but by 19 to 28 in copper, TiN and AuAl₂, and in an earlier test by 38 in VN."}, "notes": ["The spectrum is that of independent particles, without local fields or spin–orbit coupling. The free electrons' damping isn't calculated, but taken as 0.1 eV. The transitions between bands are smeared by 0.1 eV, and their lifetimes, which would smooth peaks and dips, are left out.", "A reflectance is a flat surface's at normal incidence, and the colour is that of its mirror reflection in daylight. They and ε are means over polarisations. The film is free-standing and has that mean ε, and the sunlight is AM1.5G. The sphere is far smaller than the wavelength, and a value for a range is a mean over photon energy.", "r²SCAN puts the filled d bands of Au too high, so any transitions from them begin too low, in a true metal by some tenths of an eV.", "The lowest plasmon is taken as the first energy at which ε₁ rises through zero with an ε₂ under 2, or under 5 if that zero is sharp."], "values": {"unscreened_plasma_energy_of_free_electrons_eV": 6.88, "least_unscreened_plasma_energy_over_polarisations_eV": 6.83, "polarisation_of_plasmon_and_onset": "none, as they are those of the mean ε", "lowest_plasmon_eV": null, "interband_onset_eV": null, "reflectance_percent": {"450 nm": 72, "550 nm": 78, "633 nm": 84, "650 nm": 84}, "permittivity_at_633_nm": {"ε1": -20, "ε2": 9.6}, "interband_ε2": {"0.5 eV": 83, "0.75 eV": 73, "1 eV": 45, "1.25 eV": 26, "1.5 eV": 17, "2 eV": 8.5, "3 eV": 5.1, "5 eV": 4.2}, "plasmonic_quality_−ε1/ε2_at_633_nm": 2.1, "colour_CIELAB": {"L*": 91, "a*": 2, "b*": 6, "C*": 6}, "sunlight_absorbed_by_an_opaque_piece_percent": 18, "daylight_through_a_10_nm_film_percent": 35, "width_of_hyperbolic_range_eV": 0.0, "absorption_of_a_small_sphere_in_water_um2_per_um3": {"400 to 700 nm": 20, "700 to 1350 nm": 1.8}, "mean_interband_ε2_from_800_to_2500_nm": 47}, "structure": {"cell": {"a": 8.014, "c": 5.662}, "sites": [["Mg", "6g", 0.3471, 0, 0.25], ["Ag", "2b", 0, 0, 0], ["Au", "4d", "1/3", "2/3", 0], ["Au", "6g", 0.6806, 0, 0.25]], "relaxed_in": "r²SCAN", "starting_structure": "a calculated one from the Alexandria database"}, "ground_state": {"method": "r²SCAN", "program": "dft", "energy_above_hull_meV_per_atom": 25, "magnetic_order": "none"}, "notes_on_the_results": {"notes": ["The free electrons' plasma energy is 6.88 eV (6.9 across c and 6.8 along c). The mean ε₁ first rises through zero at 7.34 eV, but with an ε₂ of 2.3 that is too damped to count as a plasmon. With such a loss a zero counts only if its width is under a fifth of its energy, and this one's width is 4.55 eV. The mean ε has no plasmon up to 22 eV.", "The mean ε₂ of the transitions between bands is already over 1 at 0.3 eV, the lowest energy that is looked at, so no onset is given.", "The absorption of a small sphere of it in water has no strong, clear peak between 0.5 and 5 eV, but rises to 99 μm² per μm³ by 5 eV. The sphere's plasmon needs ε₁ near −3.5 and a small ε₂.", "From 7.25 eV to 7.54 eV, ε₁ is negative for one polarisation and positive for another. But to count as hyperbolic it has to be larger in size than ε₂ in both, and no such range is 0.05 eV wide. Within that stretch it comes nearest at 7.38 eV, where ε is 0.14 + 2.3i across c and −0.14 + 2.4i along c."]}, "run_times": {"this_property": ["r²SCAN single point with independent-particle optics (18 atoms, 288 k-points, 240 bands, k·p interpolation between the k-points): 5.1 min on 4 vCPUs (Intel Xeon)."]}}